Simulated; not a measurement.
{"formula": "CsNaHfS3", "space_group": "Cmcm", "property": "spin–orbit splittings at the band edges", "method": {"name": "r²SCAN with spin–orbit coupling", "program": "dft", "known_error": "In our tests on 11 semiconductors with no atom heavier than tellurium, r²SCAN's split-off energies were typically 5% under the measured ones (in Carrier and Wei, arXiv:cond-mat/0403409), while its gaps are usually too narrow, and its spin splittings have had only one test against measurement (Sakano et al., arXiv:1205.3005)."}, "notes": ["The bands, and so the gap, were made self-consistent with spin–orbit coupling, with no atom moved.", "The crystal has an inversion, which with time reversal keeps every level twofold, so no band's spins are split.", "Coordinates of k are in the reciprocal axes of the conventional cell.", "The remaining notes are on the crystal's structure and ground state.", "The gap in r²SCAN+rVV10 is typically 20 to 30% too narrow, by our tests."], "structure": {"cell": {"a": 7.272, "b": 13.279, "c": 6.972}, "sites": [["Cs", "4c", 0, 0.2364, 0.25], ["Na", "4c", 0, 0.9291, 0.25], ["Hf", "4c", 0, 0.552, 0.25], ["S", "4c", 0, 0.7265, 0.25], ["S", "8e", 0.2689, 0, 0]], "relaxed_in": "r²SCAN+rVV10", "starting_structure": "a calculated one, made by putting other elements into a structure from the Materials Project or the Crystallography Open Database and relaxing it with the learned potential PET-OMat"}, "values": {"r²SCAN_gap_without_the_coupling_eV": 2.34, "r²SCAN_gap_with_the_coupling_eV": 2.34, "valence_top_at": "zone-boundary point k = (0, 1, 0)", "conduction_bottom_at": "Γ", "valence_spin_splitting_meV": 0, "valence_spin_splitting_coefficient_α_eV_Å": 0, "conduction_spin_splitting_meV": 0, "conduction_spin_splitting_coefficient_α_eV_Å": 0}, "ground_state": {"method": "r²SCAN+rVV10", "program": "dft", "energy_above_hull_meV_per_atom": 40, "magnetic_order": "none"}, "notes_on_the_results": {"notes": ["Without the coupling, neither edge is a threefold level that lies clear of the other bands, so no split-off energy is given."]}, "run_times": {"this_property": ["r²SCAN single point, 2 runs (12 atoms): 8 s (36 k-points) and 10 s (120 k-points) on 4 vCPUs.", "r²SCAN single point with band energies (12 atoms, 36 k-points, bands at 52 k-points): 12 s on 16 vCPUs (Intel Xeon).", "r²SCAN single point with band energies (12 atoms, 36 k-points, bands at 15 k-points): 6 s on 4 vCPUs (AMD EPYC).", "r²SCAN+SOC single point with band energies (12 atoms, 36 k-points, with a search for the band edges over many further k-points): 13 s on 16 vCPUs (Intel Xeon).", "Together these used 8.3 vCPU-minutes."]}}